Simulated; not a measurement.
{"formula": "K3ReO5", "space_group": "P3_121", "property": "electric field gradients and quadrupole couplings", "method": {"name": "r²SCAN", "program": "dft", "known_error": "In our tests on 74 crystals, 83 quadrupole couplings of various elements lay typically 10% from the measured ones, and within 25% four times in five, though small ones can be far off."}, "notes": ["The gradients are for atoms at rest. Vzz is the tensor's principal value of largest size. A coupling is the size of eQVzz/h, for the isotope's tabulated quadrupole moment Q (Stone, IAEA, INDC(NDS)-0833, 2021). A site's number counts its element's sites in the structure's order. The gradients are calculated with harder PAW data than usual, which can change the gradients at elements other than Re by about a tenth.", "Spin–orbit coupling is left out, which can move the gradients at and beside Re. In our tests it moved some heavy elements' by next to nothing, and Bi's in Bi₂Se₃ by over half.", "The remaining notes are on the crystal's structure and ground state.", "The gap in r²SCAN is typically 20 to 30% too narrow, by our tests."], "caution": "Some of these results are doubtful; see the notes after them.", "structure": {"cell": {"a": 6.085, "c": 14.534}, "sites": [["K", "3a", 0.2818, 0, "1/3"], ["K", "6c", 0.0757, 0.3699, 0.9169], ["Re", "3b", 0.3816, 0, "5/6"], ["O", "3b", 0.6765, 0, "5/6"], ["O", "6c", 0.1573, 0.8465, 0.9244], ["O", "6c", 0.2284, 0.7009, 0.767]], "relaxed_in": "r²SCAN", "starting_structure": "a guess, made by putting other elements into another crystal's structure, and relaxing or resizing it with learned potentials"}, "values": {"sites": {"K1": {"Vzz_1e21_V_per_m2": 3.81, "asymmetry": 0.4, "isotope": "39K", "quadrupole_coupling_size_MHz": 5.55, "highest_NQR_line_MHz": 2.85}, "K2": {"Vzz_1e21_V_per_m2": 1.36, "asymmetry": 0.46, "isotope": "39K", "quadrupole_coupling_size_MHz": 1.98, "highest_NQR_line_MHz": 1.02}, "Re": {"Vzz_1e21_V_per_m2": -44.2, "asymmetry": 0.02, "Vzz_axis": "towards a neighbouring O", "isotope": "187Re", "quadrupole_coupling_size_MHz": 2074, "highest_NQR_line_MHz": 622}, "O1": {"Vzz_1e21_V_per_m2": -5.92, "asymmetry": 0.85, "isotope": "17O", "quadrupole_coupling_size_MHz": 3.66, "highest_NQR_line_MHz": 0.994}, "O2": {"Vzz_1e21_V_per_m2": -5.97, "asymmetry": 0.9, "isotope": "17O", "quadrupole_coupling_size_MHz": 3.7, "highest_NQR_line_MHz": 0.994}, "O3": {"Vzz_1e21_V_per_m2": -1.29, "asymmetry": 0.17, "isotope": "17O", "quadrupole_coupling_size_MHz": 0.801, "highest_NQR_line_MHz": 0.239}}}, "ground_state": {"method": "r²SCAN", "program": "dft", "energy_above_hull_meV_per_atom": 0, "magnetic_order": "none"}, "notes_on_the_results": {"notes": ["Among the atoms of Re, Vzz lies along 3 different directions.", "By Löwdin's projections, Re's d orbitals hold 4.59 electrons, and dxy + dx²−y² − (dxz + dyz)/2 − dz² is +0.05, with z along the axis of Vzz. These counts move charge from anions to cations, so they compare only between sites with like neighbours, and to about 0.03 electron. A positive imbalance makes Vzz more positive, but uneven p orbitals, which aren't counted, often outweigh it.", "Where the asymmetry is near 1, Vzz's sign and axis say little."]}, "run_times": {"this_property": ["r²SCAN single point with electric field gradients (27 atoms, 108 k-points, 800 eV cutoff): 54 s on 16 vCPUs (Intel Xeon).", "r²SCAN single point (27 atoms, 108 k-points): 27 s on 16 vCPUs (Intel Xeon).", "Together these used 22 vCPU-minutes."]}}